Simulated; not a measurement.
{"formula": "NaLi3CrSbO6", "space_group": "C2", "property": "refractive index and optical absorption", "method": {"name": "r²SCAN+U by independent particles, moved to HSE06's gap, without excitons, local fields, phonons or spin–orbit coupling", "program": "dft", "known_error": "We have no test on magnets, and in our tests on 54 other crystals with direct gaps over 1.2 eV, it missed the refractive index measured below the gap by 3% on average."}, "notes": ["In a magnet one shift for all transitions is crude, and those within an ion's own shell, which colour many such crystals, are missing. If p, d or f levels of Sb form a band edge, spin–orbit coupling mixes them, which can brighten a weak or forbidden transition, though not one that parity forbids, and can shrink the spread between polarisations.", "The onsets share the error of HSE06's gap. In our tests on 44 magnetic insulators of 3d metals, HSE06 missed the measured gap, mostly an edge of absorption, by 0.7 eV on average, and was usually too wide.", "The remaining notes are on the crystal's structure and ground state.", "In our tests on oxides, the gap in r²SCAN with a U missed measured ones by 0.5 eV on average, and was about as often too wide as too narrow.", "r²SCAN+U can choose the wrong magnetic order, or give one to a crystal that really has none."], "structure": {"cell": {"a": 5.202, "b": 8.993, "c": 5.286, "beta": 108.45}, "sites": [["Na", "2a", 0, 0, 0], ["Li", "2a", 0, 0.3503, 0], ["Li", "2a", 0, 0.6771, 0], ["Li", "2b", 0, 0.8455, 0.5], ["Cr", "2b", 0, 0.518, 0.5], ["Sb", "2b", 0, 0.1835, 0.5], ["O", "4c", 0.2081, 0.3466, 0.7257], ["O", "4c", 0.2481, 0.5295, 0.2807], ["O", "4c", 0.2452, 0.677, 0.7154]], "relaxed_in": "r²SCAN+U (U = 1 eV on Cr)", "starting_structure": "a calculated one from the Open Quantum Materials Database"}, "values": {"refractive_index_at_long_wavelengths": 1.84, "electronic_permittivity": 3.39, "refractive_index_at_589_nm": 1.87, "refractive_index_at_589_nm_by_polarisation": {"perpendicular to the ab plane": 1.82, "at 10° from a": 1.9, "nearly perpendicular to the ac plane": 1.9}, "birefringence_at_long_wavelengths": 0.074, "birefringence_at_589_nm": 0.081, "abbe_number": 41, "onset_of_direct_absorption_at_1_per_μm_eV": 5.15, "onset_above_band_gap_eV": 0.4, "onset_of_direct_absorption_at_10_per_μm_eV": 6.36, "direct_absorption_at_589_nm_per_μm": 0, "efficiency_of_an_ideal_solar_cell_0.5_μm_thick_by_direct_absorption_percent": 0.0}, "ground_state": {"method": "r²SCAN+U", "program": "dft", "energy_above_hull_meV_per_atom": 9, "magnetic_order": "antiferromagnetic"}, "notes_on_the_results": {"notes": ["Every transition is moved up by 1.26 eV, which makes the least direct gap 4.81 eV, as in HSE06. The band gap in HSE06 is 4.75 eV, and without phonons nothing is absorbed between the two.", "The transition across r²SCAN+U's least direct gap is forbidden or nearly so: its Kane energy 2|p|²/m is under 0.01 eV. The first transition at that point whose mean Kane energy is 1 eV or more lies 1.32 eV higher.", "Direct absorption that is under 1 per μm, but can still matter in a thick piece, begins at the least direct gap of 4.81 eV.", "Some polarisation reaches 1 per μm at 5.13 eV, and at 5.27 eV all of them do, a spread of 0.14 eV. The first polarisation lies at 13° from b and the last at 15° from c, 82° apart.", "Up to 12 eV, the mean ε₂, smoothed by 0.1 eV, has peaks of 0.56 at 5.6 eV, 4.0 at 6.8 eV, 4.8 at 8.0 eV and 4.0 at 10.7 eV."]}, "run_times": {"this_property": ["HSE06 single point with band energies (24 atoms, 24 k-points, bands at 7 k-points, spin-polarised): 89 s on 16 vCPUs (Intel Xeon).", "r²SCAN+U single point with independent-particle optics (24 atoms, 180 k-points, 151 bands, k·p interpolation between the k-points, spin-polarised): 2.9 min on 16 vCPUs (Intel Xeon).", "r²SCAN+U single point with independent-particle optics (24 atoms, 180 k-points, 1 k-point for the optics, 47 empty bands, spin-polarised): 70 s on 16 vCPUs (Intel Xeon).", "Together these used 89 vCPU-minutes."]}}